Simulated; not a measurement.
{"material": "amorphous Hf₄₀Zr₂₆Al₁₈Ta₁₆ oxide", "family": "amorphous high-κ oxides", "design": {"base": "Hf", "second": "Ta", "second_percent": 16, "third": "Al", "third_percent": 18, "fourth": "Zr", "fourth_percent": 26, "nitrogen": 0}, "nominal_atomic_percent": {"Al": 6.02, "Hf": 13.38, "O": 66.56, "Ta": 5.35, "Zr": 8.7}, "method": "One cell of this glass, which learned potentials quenched from the melt and DFT then relaxed. One cell's values scatter about the glass's. Springs kept the hot anions from pairing. So fast a quench leaves more disorder than a real glass has, and the composition may really crystallise or unmix. VASP then calculated the cells in r²SCAN+rVV10 at one k-point, without spin. A cell counts as relaxed if no force is over 0.15 eV/Å. A learned potential proposes how the ions follow a strain or a field, and directions in which it slides are pinned. That can leave one cell's modulus a fifth too high. The moduli are Voigt's averages, an upper bound. Neighbours are counted within 1.32 times the cation's usual distance to its three nearest anions, and their means are over the cations. The mean bond length averages each kind of bond's median. The formation energy is from the elements' crystals and molecules, whose runs had their own cutoff and k-meshes, with no correction. The electrons' responses are plain r²SCAN's. The spectrum is of independent electrons on a finer mesh, with the empty bands raised by HSE06's shift. Tauc's line is fitted where α is 30,000 to 200,000 per cm, and no gap is given where it ends well below the cells' lowest transitions. The index is at 633 nm, from ε∞ in a finite field, with that spectrum's dispersion.", "check_against_measurements": {"summary": "Against measurements on dense films and bulk glasses of oxides and oxynitrides, this method's mean error, and its root-mean-square error in a change, were: density 1% low and 5% (45 cases); Young's modulus 18% low and 21% (29 cases); index 1% high and 3% (34 cases); dielectric constant κ 3% low and 37% (76 cases); Tauc gap 13% low and 23% (31 cases, and 1 with no value). Over amorphous materials of all sorts, they were 1% high and 2% for 50 bond lengths, and 1% high and 13% for 53 coordination numbers. No formation energy or thermal conductivity was compared.", "properties": {"density": {"bar": "met", "least_change_taken_as_resolved": "12%"}, "Young's modulus": {"bar": "missed, with an error in a change of 21% (23% among films), against a bar of 11% and 64% for predicting no change", "least_change_taken_as_resolved": "26%"}, "refractive index": {"bar": "missed, with an error in a change of 4.1% among films, against a bar of 3.5% and 19% for predicting no change", "least_change_taken_as_resolved": "7%"}, "dielectric constant κ": {"bar": "missed, with an error in a change of 37% (45% among films), against a bar of 15% and 90% for predicting no change", "least_change_taken_as_resolved": "57%"}, "Tauc gap": {"bar": "missed, with an error in a change of 23%, against a bar of 9% and 39% for predicting no change", "least_change_taken_as_resolved": "26%"}, "mean bond length": {"bar": "missed, with an error in a change of 2.7% among films, against a bar of 2% and 22% for predicting no change", "least_change_taken_as_resolved": "4%"}, "mean coordination number": {"bar": "missed, with an error in a change of 13% (15% among films), against a bar of 10% and 69% for predicting no change", "least_change_taken_as_resolved": "17%"}}}, "atoms_in_the_cell": {"Al": 7, "Hf": 13, "O": 67, "Ta": 5, "Zr": 9}, "density_g_per_cm3": 7.231, "youngs_modulus_gpa": 148.327, "mean_coordination": 6.029, "mean_bond_length_angstrom": 2.056, "formation_energy_ev_per_atom": -3.496, "bulk_modulus_gpa": 131.911, "shear_modulus_gpa": 56.502, "failures": [], "structure_from_the_learned_potential": {"cubic_cell_side_angstrom": 10.706, "positions_angstrom": {"Al": [[3.535, 1.152, 8.043], [8.746, 9.183, 3.834], [0.706, 2.581, 8.369], [7.23, 0.282, 5.775], [9.35, 8.523, 8.685], [4.886, 10.158, 3.283], [2.896, 2.86, 10.631]], "Hf": [[4.837, 1.814, 5.445], [10.494, 6.157, 0.428], [7.063, 4.037, 5.58], [4.706, 6.297, 7.677], [8.333, 0.832, 8.98], [1.377, 9.747, 8.317], [2.679, 10.415, 0.932], [8.409, 4.283, 2.665], [1.732, 9.577, 4.139], [3.609, 6.152, 0.056], [4.7, 4.02, 2.572], [7.417, 7.308, 5.985], [4.831, 9.396, 6.593]], "O": [[7.709, 9.426, 9.019], [3.312, 9.963, 7.881], [1.825, 7.401, 4.15], [7.695, 5.748, 4.752], [7.0, 8.867, 0.898], [10.139, 7.276, 2.044], [4.359, 9.943, 10.575], [5.238, 7.286, 5.784], [3.192, 0.018, 3.116], [9.786, 2.345, 9.189], [4.706, 4.976, 9.231], [7.199, 4.834, 9.874], [1.274, 3.098, 10.057], [4.767, 6.113, 2.249], [9.78, 8.034, 10.383], [10.03, 10.223, 8.113], [5.003, 3.829, 6.034], [8.753, 3.228, 4.434], [6.783, 1.991, 5.466], [7.217, 8.247, 3.521], [6.909, 9.291, 6.319], [8.517, 7.193, 7.784], [0.733, 0.739, 4.38], [0.431, 7.936, 8.105], [1.385, 3.381, 4.625], [1.718, 6.352, 0.543], [1.777, 9.002, 2.029], [8.764, 10.023, 2.246], [6.981, 2.417, 8.799], [6.067, 0.388, 2.402], [6.638, 5.591, 7.192], [3.523, 4.279, 0.788], [10.693, 2.061, 6.615], [2.97, 6.73, 8.896], [9.297, 0.405, 0.1], [8.708, 10.691, 4.769], [8.742, 4.056, 6.875], [5.161, 0.673, 7.225], [6.705, 0.452, 10.413], [8.41, 0.812, 6.983], [9.149, 7.992, 5.186], [0.907, 9.792, 6.177], [4.728, 8.446, 2.913], [3.825, 2.548, 3.785], [3.147, 2.071, 6.514], [10.376, 5.547, 9.094], [4.083, 2.354, 9.355], [0.733, 0.649, 1.559], [1.738, 1.104, 8.481], [9.561, 4.413, 0.89], [1.324, 9.676, 10.319], [0.216, 5.887, 5.956], [3.394, 8.987, 5.235], [7.484, 5.983, 1.885], [6.435, 3.917, 3.475], [3.537, 5.053, 4.071], [1.379, 4.027, 7.418], [5.843, 3.15, 0.941], [0.808, 3.171, 2.013], [3.052, 5.98, 6.497], [8.426, 2.267, 1.755], [10.092, 5.087, 3.566], [10.542, 9.079, 3.567], [3.049, 1.685, 1.193], [5.273, 7.419, 0.131], [5.45, 10.606, 4.871], [5.33, 8.168, 8.306]], "Ta": [[5.854, 3.448, 9.831], [6.339, 7.415, 2.018], [7.617, 0.572, 1.396], [10.182, 0.372, 6.056], [5.981, 9.141, 10.001]], "Zr": [[10.526, 9.314, 1.264], [2.874, 4.016, 5.794], [10.315, 3.949, 5.432], [3.811, 7.037, 4.23], [1.811, 1.946, 3.073], [10.368, 2.35, 0.577], [1.222, 6.136, 7.786], [10.566, 6.948, 4.114], [8.442, 5.239, 8.429]]}}, "structure_relaxed_by_dft": {"cubic_cell_side_angstrom": 10.682, "positions_angstrom": {"Al": [[3.532, 1.135, 8.039], [8.728, 9.172, 3.829], [0.707, 2.576, 8.344], [7.216, 0.284, 5.754], [9.325, 8.499, 8.664], [4.863, 10.142, 3.284], [2.892, 2.854, 10.614]], "Hf": [[4.826, 1.814, 5.456], [10.467, 6.132, 0.418], [7.047, 4.033, 5.575], [4.691, 6.266, 7.627], [8.31, 0.839, 8.954], [1.38, 9.716, 8.305], [2.664, 10.406, 0.936], [8.376, 4.272, 2.667], [1.724, 9.55, 4.136], [3.612, 6.145, 0.031], [4.682, 3.998, 2.567], [7.414, 7.293, 5.972], [4.825, 9.366, 6.574]], "O": [[7.7, 9.409, 8.995], [3.312, 9.931, 7.858], [1.815, 7.382, 4.126], [7.74, 5.726, 4.737], [6.983, 8.875, 0.887], [10.122, 7.249, 2.032], [4.328, 9.936, 10.528], [5.239, 7.261, 5.754], [3.174, 0.029, 3.13], [9.765, 2.347, 9.164], [4.683, 4.963, 9.19], [7.141, 4.872, 9.893], [1.278, 3.099, 10.029], [4.769, 6.095, 2.252], [9.748, 8.009, 10.363], [10.011, 10.204, 8.097], [4.979, 3.841, 6.031], [8.721, 3.199, 4.421], [6.773, 1.998, 5.478], [7.208, 8.232, 3.521], [6.906, 9.271, 6.305], [8.493, 7.167, 7.772], [0.708, 0.726, 4.372], [0.419, 7.915, 8.101], [1.363, 3.338, 4.621], [1.719, 6.316, 0.518], [1.78, 8.983, 2.028], [8.746, 10.006, 2.244], [6.983, 2.467, 8.774], [6.041, 0.379, 2.39], [6.632, 5.566, 7.166], [3.564, 4.268, 0.761], [10.67, 2.059, 6.613], [2.973, 6.727, 8.846], [9.261, 0.407, 0.095], [8.686, 10.678, 4.753], [8.729, 4.041, 6.865], [5.164, 0.664, 7.226], [6.668, 0.468, 10.36], [8.387, 0.81, 6.968], [9.136, 7.987, 5.183], [0.916, 9.758, 6.171], [4.714, 8.434, 2.901], [3.813, 2.54, 3.804], [3.139, 2.066, 6.522], [10.343, 5.524, 9.072], [4.075, 2.339, 9.345], [0.735, 0.657, 1.555], [1.733, 1.092, 8.467], [9.517, 4.393, 0.878], [1.316, 9.655, 10.304], [0.226, 5.874, 5.935], [3.393, 8.959, 5.218], [7.47, 5.975, 1.884], [6.405, 3.928, 3.49], [3.497, 5.023, 4.029], [1.384, 4.018, 7.41], [5.872, 3.108, 0.972], [0.835, 3.192, 1.987], [3.039, 5.974, 6.448], [8.422, 2.254, 1.776], [10.076, 5.05, 3.549], [10.516, 9.051, 3.552], [3.062, 1.699, 1.216], [5.266, 7.412, 0.129], [5.444, 10.59, 4.865], [5.333, 8.134, 8.274]], "Ta": [[5.832, 3.446, 9.837], [6.321, 7.411, 2.01], [7.595, 0.572, 1.383], [10.164, 0.371, 6.04], [5.962, 9.137, 9.959]], "Zr": [[10.497, 9.29, 1.261], [2.856, 3.999, 5.762], [10.27, 3.937, 5.417], [3.795, 7.007, 4.211], [1.796, 1.947, 3.07], [10.339, 2.364, 0.574], [1.215, 6.12, 7.763], [10.532, 6.917, 4.095], [8.4, 5.204, 8.433]]}}, "run_times": ["melt and quench on the learned potential PET-MAD-S 1.6 (with VASP's single points, to correct its pressure), 6 runs (99 to 104 atoms): 4,705 to 6,306 s each on 4 vCPUs (AMD EPYC).", "r²SCAN+rVV10 relaxation in VASP, 6 runs (99 to 104 atoms): 306 to 815 s each on 16 vCPUs (AMD EPYC, Intel Xeon).", "r²SCAN response to a field in VASP, 4 runs (99 to 104 atoms): 1,422 to 2,282 s each on 16 vCPUs (AMD EPYC, Intel Xeon).", "r²SCAN+rVV10 force constants in VASP, 4 runs (99 to 104 atoms): 561 to 750 s each on 16 vCPUs (AMD EPYC, Intel Xeon).", "r²SCAN+rVV10 elastic constants in VASP, 6 runs (99 to 104 atoms): 919 to 1,283 s each on 16 vCPUs (AMD EPYC, Intel Xeon).", "HSE06 levels in VASP, 4 runs (99 to 104 atoms): 131 to 288 s each on 16 vCPUs (AMD EPYC).", "r²SCAN optical spectrum in VASP, 4 runs (99 to 104 atoms): 530 to 1,411 s each on 16 vCPUs (AMD EPYC, Intel Xeon).", "r²SCAN response to a field in VASP (again, by damped steps, as the Born charges had missed their sum rule) (104 atoms): 3,572 s on 16 vCPUs (AMD EPYC)."]}